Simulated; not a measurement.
{"formula": "K3Ag2NpCl9", "space_group": "P-3m1", "property": "Bader charges", "method": {"name": "r²SCAN+U (U = 1 eV on Np), with Bader's analysis of the density", "program": "our DFT code", "known_error": "In our tests on over 100 crystals, our DFT code's and VASP's mean charges of an element differed by 0.01 e in the median, and by about 0.3 e at most, in perchlorates, where our DFT code's match a calculation with all the electrons."}, "notes": ["Sites are numbered by element in the order of the structure's list, and are given only where an element's atoms differ by 0.05 e or more.", "A Bader charge is not an oxidation state: in a salt it's usually smaller, and in an alloy it also counts how the atoms share the space.", "Our own script averages the atoms' charges, and gives any maximum of the density on a bond between two like atoms of a non-metal or metalloid to those atoms.", "The values leave out spin–orbit coupling.", "The remaining notes are on the crystal's structure and ground state.", "The ground state's moments on neptunium are the spins alone, without the orbital moments that spin–orbit coupling brings. The real moments on neptunium, and their order, may be quite different, or they may vanish.", "r²SCAN+U can choose the wrong magnetic order, or give one to a crystal that really has none."], "structure": {"cell": {"a": 7.458, "c": 9.444}, "sites": [["K", "1a", 0, 0, 0], ["K", "2d", "1/3", "2/3", 0.2417], ["Ag", "2d", "1/3", "2/3", 0.8413], ["Np", "1b", 0, 0, 0.5], ["Cl", "3e", 0.5, 0, 0], ["Cl", "6i", 0.163, 0.837, 0.6644]], "relaxed_in": "r²SCAN+U (U = 1 eV on Np)", "starting_structure": "a calculated one from the Alexandria database"}, "values": {"mean_charges_e": {"K": 0.91, "Ag": 0.64, "Np": 2.31, "Cl": -0.7}, "charges_of_unlike_sites_e": {"Cl1": -0.74, "Cl2": -0.68}, "mean_basin_volumes_Å3": {"K": 24.8, "Ag": 18.5, "Np": 18.4, "Cl": 34.1}}, "ground_state": {"method": "r²SCAN+U", "program": "our DFT code", "energy_above_hull_meV_per_atom": 54, "magnetic_order": "antiferromagnetic"}, "notes_on_the_results": {"notes": ["The basins leave out 4% of the cell, where the density is under 0.001 electrons per bohr³.", "The remaining notes are on the crystal's structure and ground state.", "The spins lie 7.5 Å or more apart and hardly couple, so they would be paramagnetic at all but the lowest temperatures."]}, "run_times": {"this_property": ["Our DFT code, r²SCAN+U single point with Bader charges (30 atoms, 72 k-points, spin-polarised): 2.0 min on 16 vCPUs (Intel Xeon)."]}}